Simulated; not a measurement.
{"material": "amorphous Zn₀.₆Ti₀.₄O₁.₄ on Si", "family": "amorphous insulators on silicon, germanium and other cubic channels", "design": {"channel": "Si", "host": "Zn", "guest": "Ti", "share": 0.4, "nitrogen": 0}, "what": "one periodic stack of amorphous Zn₀.₆Ti₀.₄O₁.₄ and Si(001), with two interfaces", "formula": "Ti22Zn33O93Si88", "method": "A stack is periodic, with two abrupt interfaces on Si(001), and has no native oxide, interlayer, hydrogen or fixed charge. The insulator has just enough extra anions to take the electrons of the faces' cut bonds. The insulator was melted and quenched between the faces by the learned potential PET-MAD, with every mass set to 25 u, under restraints that keep the channel whole, its back bonds free of anions, the anions apart and the film unpolarised. Then r²SCAN relaxed it for up to about eight steps at one k-point, with the channel's inner planes held, and lined up the two sides by the potentials at their atoms. The insulator's edges are medians over 6 cells of the glass alone, which PET-MAD quenched and r²SCAN relaxed. They are from PBE0 with 1/ε∞ of exact exchange, in one snapshot of PET-MAD's zero-point and 300 K vibrations. The channel's edges are HSE06's at r²SCAN's lattice, with the valence edge raised as spin–orbit coupling raises r²SCAN's. The code is our DFT code, but for the channel's lattice and spin–orbit shift and the glass's ε∞, which are VASP's.", "check_against_measurements": {"summary": "This method failed its check, against internal photoemission from one group on 12 channels and photoemission from seven groups on silicon. Between channels, a change in the insulator's conduction edge over the channel's valence edge was 0.68 eV off (root mean square), where 0.5 was allowed and predicting no change gives 0.70. A change of insulator was 0.69 eV off for electrons, against 0.64, and 0.87 for holes, against 0.92. Without silica, both were about twice as far off as predicting no change. Against internal photoemission, the conduction edges of insulators other than silica lay 0.5 eV too low on silicon, on average, and 0.5 eV too high on germanium. Barriers for holes were 0.7 eV too high on average, and Al₂O₃'s and HfO₂'s on silicon 0.9 to 2.3 eV too high. Nine of the alloy channels weren't compared, SiGe among them. The channel's gap, which the barrier for electrons subtracts, is unchecked, as are the density, the permittivity and the bonds.", "properties": {}}, "caveats": ["The potential feels no long-range field, and it sets where the ions near the interface end up, and so the interface's dipole. Melting eight pairs again in r²SCAN moved their mean barriers by up to 0.7 eV, and the standard errors leave that out.", "A stack has a gap if r²SCAN gives it over 0.3 eV at its one k-point. The others are averaged in, and the mean is unsound if they are the majority.", "By our own rule, a cell is partly crystallised if its cations' strongest Bragg peak is over half a perfect crystal's. Glassy ones have 0.15 to 0.4 of it, and some lie between.", "The hybrid's gaps of these glasses can miss those of real films by about 2 eV either way. Silica's is 9.9 eV against a measured 8.9 (Afanas'ev and Stesmans, 2000)."], "this_stack": {"electron_barrier_ev": 0.834, "hole_barrier_ev": 2.848, "r2scan_gap_at_one_k_point_ev": 0.93}, "mean_of_all_stacks": {"electron_barrier_ev": 0.514, "hole_barrier_ev": 3.17, "percent_with_a_gap": 100.0}, "partly_crystallised": false, "strongest_bragg_peak_of_the_cations": 0.343, "mean_atom_of_the_channel_faces": {"bonds_to_insulator_anions": 2.0, "bonds_to_insulator_cations": 0.0, "bonds_along_the_face": 0.0, "share_with_under_four_bonds": 0.0}, "largest_force_left_ev_angstrom": 0.213, "quench_ps": 15.6, "structure_from_learned_potential": {"lattice_angstrom": [[10.88, 0.0, 0.0], [0.0, 10.88, 0.0], [0.0, 0.0, 30.938]], "sites_fractional": [["Si", 0.9792, 0.9816, 0.4385], ["Si", 0.2659, 0.2586, 0.4397], ["Si", 0.9925, 0.4861, 0.4413], ["Si", 0.2885, 0.7712, 0.4423], ["Si", 0.4901, 0.9824, 0.4389], ["Si", 0.7736, 0.2865, 0.4444], ["Si", 0.4726, 0.4725, 0.4389], ["Si", 0.7772, 0.7696, 0.4437], ["Si", 0.1271, 0.3735, 0.3966], ["Si", 0.3757, 0.1194, 0.3955], ["Si", 0.131, 0.8722, 0.3991], ["Si", 0.3787, 0.6253, 0.3958], ["Si", 0.6275, 0.3769, 0.3971], ["Si", 0.8694, 0.13, 0.399], ["Si", 0.6294, 0.8687, 0.3972], ["Si", 0.8796, 0.6264, 0.3983], ["Si", 0.999, 0.249, 0.3531], ["Si", 0.248, 0.9988, 0.3521], ["Si", 0.0038, 0.75, 0.3533], ["Si", 0.2494, 0.5013, 0.3523], ["Si", 0.502, 0.2489, 0.3527], ["Si", 0.7487, 0.0016, 0.3533], ["Si", 0.5043, 0.7484, 0.3518], ["Si", 0.7511, 0.504, 0.353], ["Si", 0.125, 0.125, 0.3077], ["Si", 0.375, 0.375, 0.3077], ["Si", 0.125, 0.625, 0.3077], ["Si", 0.375, 0.875, 0.3077], ["Si", 0.625, 0.125, 0.3077], ["Si", 0.875, 0.375, 0.3077], ["Si", 0.625, 0.625, 0.3077], ["Si", 0.875, 0.875, 0.3077], ["Si", 0.0, 0.0, 0.2637], ["Si", 0.25, 0.25, 0.2637], ["Si", 0.0, 0.5, 0.2637], ["Si", 0.25, 0.75, 0.2637], ["Si", 0.5, 0.0, 0.2637], ["Si", 0.75, 0.25, 0.2637], ["Si", 0.5, 0.5, 0.2637], ["Si", 0.75, 0.75, 0.2637], ["Si", 0.125, 0.375, 0.2198], ["Si", 0.375, 0.125, 0.2198], ["Si", 0.125, 0.875, 0.2198], ["Si", 0.375, 0.625, 0.2198], ["Si", 0.625, 0.375, 0.2198], ["Si", 0.875, 0.125, 0.2198], ["Si", 0.625, 0.875, 0.2198], ["Si", 0.875, 0.625, 0.2198], ["Si", 0.0, 0.25, 0.1758], ["Si", 0.25, 0.0, 0.1758], ["Si", 0.0, 0.75, 0.1758], ["Si", 0.25, 0.5, 0.1758], ["Si", 0.5, 0.25, 0.1758], ["Si", 0.75, 0.0, 0.1758], ["Si", 0.5, 0.75, 0.1758], ["Si", 0.75, 0.5, 0.1758], ["Si", 0.125, 0.125, 0.1319], ["Si", 0.375, 0.375, 0.1319], ["Si", 0.125, 0.625, 0.1319], ["Si", 0.375, 0.875, 0.1319], ["Si", 0.625, 0.125, 0.1319], ["Si", 0.875, 0.375, 0.1319], ["Si", 0.625, 0.625, 0.1319], ["Si", 0.875, 0.875, 0.1319], ["Si", 0.998, 0.0007, 0.0912], ["Si", 0.2425, 0.2571, 0.0866], ["Si", 0.9963, 0.5036, 0.0848], ["Si", 0.2485, 0.7507, 0.0887], ["Si", 0.4966, 0.0041, 0.0869], ["Si", 0.7459, 0.2523, 0.0858], ["Si", 0.5053, 0.4933, 0.0893], ["Si", 0.7532, 0.7477, 0.0869], ["Si", 0.119, 0.3829, 0.0385], ["Si", 0.3654, 0.1287, 0.0432], ["Si", 0.1209, 0.8805, 0.0474], ["Si", 0.3755, 0.6172, 0.0499], ["Si", 0.6197, 0.3748, 0.0385], ["Si", 0.8733, 0.1179, 0.0469], ["Si", 0.625, 0.8756, 0.0456], ["Si", 0.8746, 0.6266, 0.037], ["Si", 0.0054, 0.2266, 0.0019], ["Si", 0.215, 0.0249, 0.0013], ["Si", 0.9901, 0.7825, 0.9981], ["Si", 0.273, 0.4962, 0.9986], ["Si", 0.4618, 0.2712, 0.9974], ["Si", 0.7692, 0.9752, 0.0018], ["Si", 0.5086, 0.7325, 0.0079], ["Si", 0.7119, 0.5313, 0.9942], ["O", 0.0371, 0.0241, 0.5749], ["O", 0.4895, 0.5259, 0.879], ["O", 0.9281, 0.6614, 0.6395], ["Ti", 0.7466, 0.1181, 0.8277], ["Zn", 0.0337, 0.863, 0.9023], ["O", 0.5857, 0.144, 0.799], ["Zn", 0.8956, 0.75, 0.7429], ["Zn", 0.2497, 0.7503, 0.6159], ["O", 0.1099, 0.8575, 0.6286], ["O", 0.1268, 0.1284, 0.7978], ["Ti", 0.4663, 0.676, 0.6786], ["O", 0.385, 0.1011, 0.7126], ["Zn", 0.3327, 0.2342, 0.6686], ["O", 0.7196, 0.4522, 0.7343], ["Zn", 0.6618, 0.8074, 0.5388], ["O", 0.2653, 0.5979, 0.959], ["Ti", 0.0918, 0.4205, 0.8771], ["O", 0.0578, 0.3871, 0.7851], ["Zn", 0.9021, 0.4163, 0.9351], ["O", 0.8761, 0.876, 0.9853], ["O", 0.1837, 0.5576, 0.7309], ["O", 0.1924, 0.1401, 0.6415], ["O", 0.9104, 0.2561, 0.962], ["O", 0.3717, 0.3632, 0.4497], ["O", 0.8083, 0.2699, 0.805], ["Zn", 0.5141, 0.9385, 0.6175], ["O", 0.3344, 0.9188, 0.6306], ["O", 0.0354, 0.2636, 0.8592], ["Zn", 0.9561, 0.4955, 0.6263], ["O", 0.8906, 0.3799, 0.4534], ["O", 0.142, 0.929, 0.8494], ["O", 0.7425, 0.4921, 0.9438], ["O", 0.913, 0.0776, 0.8257], ["O", 0.2535, 0.0788, 0.5564], ["O", 0.4821, 0.2051, 0.9509], ["Zn", 0.8552, 0.1172, 0.925], ["O", 0.2192, 0.2133, 0.4874], ["Ti", 0.1607, 0.9171, 0.7899], ["O", 0.7396, 0.6053, 0.8378], ["O", 0.3041, 0.76, 0.8912], ["O", 0.1737, 0.9968, 0.7315], ["O", 0.0028, 0.0363, 0.9088], ["O", 0.0797, 0.4322, 0.9333], ["O", 0.0331, 0.255, 0.5525], ["O", 0.1008, 0.5747, 0.8456], ["O", 0.5028, 0.2286, 0.5511], ["Zn", 0.3705, 0.409, 0.7447], ["O", 0.7128, 0.3276, 0.6544], ["Ti", 0.9111, 0.6158, 0.8429], ["O", 0.5745, 0.9352, 0.5607], ["O", 0.1178, 0.1333, 0.9877], ["O", 0.9182, 0.4662, 0.5642], ["Zn", 0.0662, 0.2548, 0.6185], ["Ti", 0.1055, 0.1032, 0.8657], ["O", 0.6076, 0.6371, 0.986], ["Ti", 0.6058, 0.5483, 0.5935], ["O", 0.5892, 0.5552, 0.6544], ["Zn", 0.352, 0.5731, 0.5222], ["O", 0.3837, 0.3601, 0.6297], ["Zn", 0.8907, 0.8971, 0.8254], ["Zn", 0.572, 0.3646, 0.518], ["O", 0.5664, 0.0976, 0.6479], ["Ti", 0.442, 0.1299, 0.8298], ["O", 0.947, 0.3968, 0.6821], ["Ti", 0.1919, 0.0079, 0.6076], ["Zn", 0.3801, 0.8747, 0.8493], ["O", 0.4808, 0.0099, 0.8713], ["O", 0.0775, 0.7667, 0.9543], ["O", 0.1372, 0.4227, 0.6296], ["Zn", 0.9837, 0.004, 0.7227], ["Zn", 0.3346, 0.2435, 0.5391], ["Ti", 0.1146, 0.5448, 0.7838], ["Zn", 0.3442, 0.27, 0.9125], ["Zn", 0.6704, 0.5671, 0.7807], ["O", 0.7169, 0.9373, 0.8135], ["O", 0.3759, 0.7816, 0.7168], ["O", 0.3352, 0.0151, 0.7983], ["O", 0.3875, 0.879, 0.4557], ["Ti", 0.9575, 0.794, 0.6091], ["O", 0.7499, 0.1608, 0.5694], ["Zn", 0.5778, 0.085, 0.9183], ["Ti", 0.3644, 0.6816, 0.7674], ["O", 0.5689, 0.7996, 0.6561], ["O", 0.2346, 0.2948, 0.7201], ["O", 0.4708, 0.2688, 0.8649], ["Zn", 0.1195, 0.4225, 0.6971], ["Zn", 0.7334, 0.8507, 0.6681], ["O", 0.7185, 0.2778, 0.4931], ["O", 0.8793, 0.8775, 0.4531], ["Ti", 0.2941, 0.4796, 0.6059], ["O", 0.0319, 0.0404, 0.4829], ["O", 0.2713, 0.4128, 0.8779], ["Zn", 0.6626, 0.5408, 0.8884], ["O", 0.7406, 0.7177, 0.4916], ["Ti", 0.1024, 0.1162, 0.5285], ["O", 0.9996, 0.8822, 0.7761], ["Ti", 0.6194, 0.4196, 0.6905], ["Zn", 0.6575, 0.3031, 0.7707], ["Zn", 0.3229, 0.5766, 0.8971], ["O", 0.505, 0.3083, 0.7129], ["O", 0.2158, 0.6316, 0.5718], ["O", 0.3535, 0.2579, 0.7935], ["O", 0.9703, 0.7454, 0.5516], ["O", 0.2629, 0.4095, 0.5483], ["Zn", 0.1119, 0.6859, 0.5233], ["O", 0.3364, 0.6212, 0.6477], ["Zn", 0.8485, 0.6174, 0.5382], ["Ti", 0.2607, 0.1553, 0.7581], ["O", 0.2564, 0.6973, 0.487], ["Ti", 0.4307, 0.4181, 0.8369], ["O", 0.9201, 0.7702, 0.8674], ["O", 0.7062, 0.7316, 0.7556], ["O", 0.6648, 0.4073, 0.5715], ["O", 0.7149, 0.0396, 0.9588], ["Ti", 0.5653, 0.1161, 0.706], ["O", 0.2483, 0.9471, 0.9579], ["O", 0.9226, 0.168, 0.6449], ["O", 0.955, 0.1813, 0.736], ["O", 0.5662, 0.0543, 0.474], ["O", 0.2486, 0.142, 0.8866], ["O", 0.3235, 0.5245, 0.7974], ["O", 0.4698, 0.5724, 0.7288], ["O", 0.7045, 0.6657, 0.5735], ["Ti", 0.6172, 0.8581, 0.775], ["O", 0.3618, 0.3808, 0.9809], ["O", 0.8761, 0.8761, 0.7017], ["O", 0.9111, 0.4758, 0.8751], ["O", 0.5932, 0.9596, 0.7294], ["O", 0.7221, 0.1444, 0.8833], ["O", 0.223, 0.7582, 0.7867], ["Ti", 0.976, 0.2358, 0.7943], ["O", 0.8212, 0.8932, 0.6135], ["O", 0.5056, 0.5117, 0.4888], ["Ti", 0.27, 0.7811, 0.9473], ["Zn", 0.0836, 0.4258, 0.5372], ["O", 0.7154, 0.1847, 0.7209], ["Zn", 0.3137, 0.9385, 0.6958], ["O", 0.4262, 0.791, 0.9696], ["O", 0.9551, 0.6235, 0.7817], ["Zn", 0.8235, 0.3148, 0.5491], ["Zn", 0.6115, 0.0898, 0.5314], ["O", 0.4511, 0.5608, 0.5751], ["O", 0.559, 0.4302, 0.8006], ["Zn", 0.6157, 0.2371, 0.6054], ["Ti", 0.8567, 0.2557, 0.6882], ["O", 0.475, 0.7752, 0.801], ["Zn", 0.8621, 0.0576, 0.598], ["O", 0.0436, 0.5376, 0.4879]]}, "structure_after_r2scan": {"lattice_angstrom": [[10.88, 0.0, 0.0], [0.0, 10.88, 0.0], [0.0, 0.0, 30.938]], "sites_fractional": [["Si", 0.9792, 0.9818, 0.4368], ["Si", 0.2683, 0.2603, 0.4373], ["Si", 0.9938, 0.486, 0.4391], ["Si", 0.29, 0.7734, 0.4404], ["Si", 0.4922, 0.9829, 0.4369], ["Si", 0.7753, 0.287, 0.442], ["Si", 0.4743, 0.4738, 0.4366], ["Si", 0.7794, 0.7691, 0.4411], ["Si", 0.1277, 0.373, 0.3955], ["Si", 0.377, 0.1197, 0.3946], ["Si", 0.1316, 0.8734, 0.3986], ["Si", 0.3787, 0.6264, 0.3947], ["Si", 0.6286, 0.3771, 0.3958], ["Si", 0.8698, 0.1298, 0.398], ["Si", 0.6305, 0.8682, 0.3962], ["Si", 0.8815, 0.6264, 0.3968], ["Si", 0.9988, 0.2488, 0.3522], ["Si", 0.2487, 0.9993, 0.3515], ["Si", 0.0052, 0.7513, 0.3524], ["Si", 0.2498, 0.5014, 0.3516], ["Si", 0.502, 0.2493, 0.3519], ["Si", 0.7491, 0.0013, 0.3525], ["Si", 0.5047, 0.7491, 0.351], ["Si", 0.752, 0.5042, 0.352], ["Si", 0.125, 0.125, 0.3077], ["Si", 0.375, 0.375, 0.3077], ["Si", 0.125, 0.625, 0.3077], ["Si", 0.375, 0.875, 0.3077], ["Si", 0.625, 0.125, 0.3077], ["Si", 0.875, 0.375, 0.3077], ["Si", 0.625, 0.625, 0.3077], ["Si", 0.875, 0.875, 0.3077], ["Si", 0.0, 0.0, 0.2637], ["Si", 0.25, 0.25, 0.2637], ["Si", 0.0, 0.5, 0.2637], ["Si", 0.25, 0.75, 0.2637], ["Si", 0.5, 0.0, 0.2637], ["Si", 0.75, 0.25, 0.2637], ["Si", 0.5, 0.5, 0.2637], ["Si", 0.75, 0.75, 0.2637], ["Si", 0.125, 0.375, 0.2198], ["Si", 0.375, 0.125, 0.2198], ["Si", 0.125, 0.875, 0.2198], ["Si", 0.375, 0.625, 0.2198], ["Si", 0.625, 0.375, 0.2198], ["Si", 0.875, 0.125, 0.2198], ["Si", 0.625, 0.875, 0.2198], ["Si", 0.875, 0.625, 0.2198], ["Si", 0.0, 0.25, 0.1758], ["Si", 0.25, 0.0, 0.1758], ["Si", 0.0, 0.75, 0.1758], ["Si", 0.25, 0.5, 0.1758], ["Si", 0.5, 0.25, 0.1758], ["Si", 0.75, 0.0, 0.1758], ["Si", 0.5, 0.75, 0.1758], ["Si", 0.75, 0.5, 0.1758], ["Si", 0.125, 0.125, 0.1319], ["Si", 0.375, 0.375, 0.1319], ["Si", 0.125, 0.625, 0.1319], ["Si", 0.375, 0.875, 0.1319], ["Si", 0.625, 0.125, 0.1319], ["Si", 0.875, 0.375, 0.1319], ["Si", 0.625, 0.625, 0.1319], ["Si", 0.875, 0.875, 0.1319], ["Si", 0.998, 0.0014, 0.0909], ["Si", 0.2447, 0.2544, 0.0862], ["Si", 0.9965, 0.5025, 0.0853], ["Si", 0.2495, 0.7503, 0.089], ["Si", 0.4972, 0.0036, 0.0865], ["Si", 0.7467, 0.2519, 0.0857], ["Si", 0.5068, 0.4918, 0.0894], ["Si", 0.7515, 0.7491, 0.0873], ["Si", 0.1198, 0.3815, 0.0392], ["Si", 0.367, 0.1258, 0.0414], ["Si", 0.1241, 0.8817, 0.0473], ["Si", 0.3769, 0.6163, 0.0508], ["Si", 0.6216, 0.3746, 0.0376], ["Si", 0.8733, 0.1185, 0.0461], ["Si", 0.6256, 0.8761, 0.0447], ["Si", 0.8709, 0.6256, 0.0384], ["Si", 0.0075, 0.2271, 0.0017], ["Si", 0.2148, 0.0239, 0.9988], ["Si", 0.9863, 0.7808, 0.0022], ["Si", 0.2748, 0.4928, 0.0002], ["Si", 0.4642, 0.2712, 0.9968], ["Si", 0.7705, 0.9761, 0.0007], ["Si", 0.5082, 0.7312, 0.0084], ["Si", 0.7113, 0.5336, 0.9937], ["O", 0.0435, 0.0273, 0.5728], ["O", 0.5029, 0.5351, 0.877], ["O", 0.9347, 0.6658, 0.6375], ["Ti", 0.7619, 0.123, 0.8255], ["Zn", 0.0071, 0.8679, 0.9141], ["O", 0.6009, 0.146, 0.7966], ["Zn", 0.913, 0.7603, 0.7411], ["Zn", 0.2534, 0.7505, 0.6142], ["O", 0.1163, 0.8592, 0.625], ["O", 0.1374, 0.1457, 0.7947], ["Ti", 0.475, 0.6804, 0.6753], ["O", 0.3959, 0.1062, 0.7074], ["Zn", 0.3391, 0.2368, 0.6651], ["O", 0.7303, 0.458, 0.7319], ["Zn", 0.6648, 0.8084, 0.5347], ["O", 0.2677, 0.5937, 0.9603], ["Ti", 0.1055, 0.4273, 0.8779], ["O", 0.0625, 0.398, 0.78], ["Zn", 0.9137, 0.4271, 0.9368], ["O", 0.8795, 0.8775, 0.9833], ["O", 0.1937, 0.5577, 0.7275], ["O", 0.198, 0.1446, 0.6378], ["O", 0.9159, 0.2616, 0.961], ["O", 0.3732, 0.3652, 0.4479], ["O", 0.8197, 0.2742, 0.8023], ["Zn", 0.5232, 0.9397, 0.6147], ["O", 0.3419, 0.9223, 0.6273], ["O", 0.0474, 0.2754, 0.8569], ["Zn", 0.9655, 0.501, 0.6234], ["O", 0.8908, 0.3816, 0.452], ["O", 0.1641, 0.9457, 0.8464], ["O", 0.7515, 0.499, 0.9434], ["O", 0.9305, 0.0862, 0.8248], ["O", 0.2592, 0.0789, 0.5533], ["O", 0.4873, 0.2116, 0.949], ["Zn", 0.8558, 0.1266, 0.9253], ["O", 0.2225, 0.2138, 0.4852], ["Ti", 0.1839, 0.9178, 0.7869], ["O", 0.7574, 0.6107, 0.8359], ["O", 0.2951, 0.7619, 0.8958], ["O", 0.1866, 0.0004, 0.7291], ["O", 0.9997, 0.039, 0.9059], ["O", 0.0914, 0.4315, 0.9341], ["O", 0.0375, 0.2574, 0.5498], ["O", 0.1139, 0.5756, 0.843], ["O", 0.5083, 0.2308, 0.5492], ["Zn", 0.3769, 0.4148, 0.7411], ["O", 0.7195, 0.3336, 0.6515], ["Ti", 0.9291, 0.6243, 0.8423], ["O", 0.5836, 0.9376, 0.5579], ["O", 0.1165, 0.132, 0.9859], ["O", 0.9235, 0.4693, 0.5617], ["Zn", 0.0726, 0.2588, 0.6151], ["Ti", 0.1014, 0.1112, 0.8636], ["O", 0.605, 0.6371, 0.9841], ["Ti", 0.6102, 0.5506, 0.5904], ["O", 0.5954, 0.5575, 0.6511], ["Zn", 0.3573, 0.5788, 0.5191], ["O", 0.3903, 0.363, 0.6268], ["Zn", 0.9118, 0.9052, 0.8246], ["Zn", 0.5762, 0.3668, 0.5152], ["O", 0.5791, 0.0999, 0.645], ["Ti", 0.4549, 0.1361, 0.8248], ["O", 0.9527, 0.4031, 0.6793], ["Ti", 0.199, 0.0107, 0.6046], ["Zn", 0.317, 0.9526, 0.8824], ["O", 0.4748, 0.026, 0.8721], ["O", 0.0717, 0.7583, 0.958], ["O", 0.1427, 0.4259, 0.6268], ["Zn", 0.9976, 0.0113, 0.7217], ["Zn", 0.3409, 0.2428, 0.5362], ["Ti", 0.1277, 0.5554, 0.7808], ["Zn", 0.3535, 0.2727, 0.9092], ["Zn", 0.6891, 0.5744, 0.7789], ["O", 0.7374, 0.9436, 0.8104], ["O", 0.3841, 0.7848, 0.7132], ["O", 0.3462, 0.0306, 0.7921], ["O", 0.3885, 0.8809, 0.4541], ["Ti", 0.9627, 0.7971, 0.6063], ["O", 0.7566, 0.1636, 0.567], ["Zn", 0.5853, 0.0938, 0.9165], ["Ti", 0.3836, 0.6864, 0.7644], ["O", 0.5794, 0.8032, 0.6536], ["O", 0.2441, 0.2998, 0.7165], ["O", 0.4773, 0.2751, 0.8613], ["Zn", 0.1248, 0.4234, 0.6947], ["Zn", 0.7438, 0.857, 0.6675], ["O", 0.7207, 0.2765, 0.491], ["O", 0.8794, 0.8781, 0.4518], ["Ti", 0.3002, 0.4816, 0.6024], ["O", 0.03, 0.043, 0.4814], ["O", 0.2839, 0.4208, 0.878], ["Zn", 0.6773, 0.547, 0.8865], ["O", 0.7425, 0.7151, 0.489], ["Ti", 0.1068, 0.1182, 0.5256], ["O", 0.0189, 0.8916, 0.7752], ["Ti", 0.628, 0.4257, 0.6886], ["Zn", 0.6694, 0.3089, 0.768], ["Zn", 0.3415, 0.5821, 0.8994], ["O", 0.5155, 0.3142, 0.711], ["O", 0.2182, 0.6315, 0.5697], ["O", 0.3688, 0.265, 0.7895], ["O", 0.9722, 0.7479, 0.5489], ["O", 0.2683, 0.4097, 0.5459], ["Zn", 0.114, 0.6866, 0.5212], ["O", 0.3452, 0.6248, 0.6442], ["Zn", 0.8508, 0.619, 0.5354], ["Ti", 0.2704, 0.1614, 0.7559], ["O", 0.2585, 0.7004, 0.4855], ["Ti", 0.4449, 0.4276, 0.8343], ["O", 0.9362, 0.7785, 0.867], ["O", 0.7279, 0.736, 0.7512], ["O", 0.6708, 0.4103, 0.5684], ["O", 0.7189, 0.0398, 0.9568], ["Ti", 0.575, 0.12, 0.7026], ["O", 0.2429, 0.9491, 0.9535], ["O", 0.9286, 0.175, 0.6417], ["O", 0.9649, 0.1885, 0.7329], ["O", 0.5674, 0.0553, 0.4724], ["O", 0.2459, 0.1428, 0.8886], ["O", 0.3383, 0.5277, 0.7943], ["O", 0.4801, 0.5756, 0.7249], ["O", 0.7081, 0.6693, 0.5712], ["Ti", 0.6381, 0.8616, 0.7714], ["O", 0.3638, 0.3803, 0.9815], ["O", 0.8897, 0.8863, 0.7], ["O", 0.9266, 0.4902, 0.8771], ["O", 0.6077, 0.9633, 0.7258], ["O", 0.7299, 0.1491, 0.8807], ["O", 0.2358, 0.7583, 0.7836], ["Ti", 0.9887, 0.2476, 0.7898], ["O", 0.8282, 0.8975, 0.6122], ["O", 0.5094, 0.5133, 0.4864], ["Ti", 0.2622, 0.7726, 0.9509], ["Zn", 0.0888, 0.4266, 0.5342], ["O", 0.724, 0.1921, 0.7183], ["Zn", 0.3256, 0.943, 0.6925], ["O", 0.4193, 0.7936, 0.9725], ["O", 0.9715, 0.6354, 0.7803], ["Zn", 0.8298, 0.3175, 0.5461], ["Zn", 0.6193, 0.0934, 0.5286], ["O", 0.4556, 0.563, 0.5715], ["O", 0.5772, 0.4368, 0.8], ["Zn", 0.6232, 0.2418, 0.6028], ["Ti", 0.8633, 0.2622, 0.685], ["O", 0.5042, 0.7677, 0.7918], ["Zn", 0.8691, 0.0606, 0.5954], ["O", 0.0471, 0.5379, 0.4854]]}, "definitions": "The barrier for holes is the channel's valence edge less the insulator's, and that for electrons is the insulator's conduction edge less the channel's. By our own rule, the glass's valence edge passes over one filled level for every 20 anions, which in oxides usually puts it 0.2 to 0.7 eV under the highest, and with nitrogen can put it further. Its conduction edge passes over up to as many empty levels that are spread over fewer than ten atoms.", "run_times": ["r²SCAN and HSE06 on the channel's crystal in our DFT code (8 atoms): 26 s on 16 vCPUs (Intel Xeon).", "melt, quench and vibrations of the glass with PET-MAD, 6 runs (120 atoms): 2,623 to 2,769 s each on 4 vCPUs (AMD EPYC).", "r²SCAN relaxation of the glass in our DFT code, 6 runs (120 atoms): 228 to 1,535 s each on 16 vCPUs (AMD EPYC, Intel Xeon).", "levels of the glass in our DFT code, once with HSE06 and twice with dielectric-dependent PBE0, 6 runs (120 atoms): 412 to 1,030 s each on 16 vCPUs (AMD EPYC, Intel Xeon).", "melt and quench of the insulator on the channel with PET-MAD, 10 runs (236 atoms): 575 to 1,699 s each on 16 vCPUs (AMD EPYC, Intel Xeon).", "r²SCAN relaxation of the stack in our DFT code, 10 runs (236 atoms): 108 to 435 s each on 16 vCPUs (AMD EPYC, Intel Xeon)."]}